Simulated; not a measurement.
{"formula": "Co2FeF8", "space_group": "Fmm2", "property": "altermagnetism and spin splitting", "method": {"name": "r²SCAN+U (U = 2.3 eV on Co and 2.5 eV on Fe)", "program": "dft", "known_error": "Its classing of a given order agreed with a second analysis for all 137 antiferromagnets in our tests, so it is as sure as the calculated order and structure."}, "notes": ["The remaining notes are on the crystal's structure and ground state.", "In our tests on five chlorides and bromides, the gap in r²SCAN with a U was up to 1.5 eV too narrow. We have tested no fluoride, whose gap may be several eV too narrow.", "r²SCAN+U can choose the wrong magnetic order, or give one to a crystal that really has none.", "With a U, an order of the d orbitals can distort a crystal far more than it really does."], "values": {"is_altermagnet": false, "largest_spin_moment_within_a_sphere_μB": 4.02}, "structure": {"cell": {"a": 6.49, "b": 6.65, "c": 11.134}, "sites": [["Co", "4a", 0, 0, 0], ["Co", "4a", 0, 0, 0.3407], ["Fe", "4a", 0, 0, 0.6459], ["F", "8c", 0, 0.2098, 0.1235], ["F", "8c", 0, 0.2122, 0.8904], ["F", "8d", 0.1998, 0, 0.5039], ["F", "8d", 0.2332, 0, 0.7466]], "relaxed_in": "r²SCAN+U (U = 2.3 eV on Co and 2.5 eV on Fe)", "starting_structure": "a calculated one from the Open Quantum Materials Database"}, "ground_state": {"method": "r²SCAN+U", "program": "dft", "energy_above_hull_meV_per_atom": 62, "magnetic_order": "antiferromagnetic"}, "notes_on_the_results": {"notes": ["In the calculated order, spins are parallel out to 3.40 Å, and opposed in all of the Co1–Fe pairs at 3.63 Å and in all of the Co1–Co2 pairs at 3.70 Å. An element's sites are numbered as they come in the structure. The real crystal's pattern can be another.", "It isn't an altermagnet, since a translation takes one spin's atoms to the other's, which makes the two spins' bands the same at every k-point. None of the orders that were searched is one.", "The remaining notes are on the crystal's structure and ground state.", "The crystal's relaxation began in space group I-4 with 11 atoms in the primitive cell, and didn't keep that symmetry."]}}